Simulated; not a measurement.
{"material": "amorphous Ga₀.₈Si₀.₂O₁.₃₇N₀.₁₅ on GaN", "family": "amorphous insulators on GaN and silicon carbide", "design": {"channel": "GaN", "host": "Ga", "guest": "Si", "share": 0.2, "nitrogen": 0.1}, "what": "one periodic stack of amorphous Ga₀.₈Si₀.₂O₁.₃₇N₀.₁₅ and GaN(0001), with two interfaces", "formula": "Ga160H18N128O77Si10", "method": "Quenched from the melt with the learned potential PET-MAD, and partly relaxed in r²SCAN with the channel's inner planes held. The barriers use this stack's line-up, HSE06 edges for the channel, and dielectric-dependent PBE0 edges for the vibrating glass. The channel is two mirrored halves, whose backs are capped with hydrogen and face each other across a gap.", "check_against_measurements": {"summary": "Barriers for holes were compared with 18 photoemission values from three groups, mostly of simple oxides on GaN. A change of insulator within one group's values was 0.63 eV off, against 1.03 eV for predicting no change, but among the metal oxides alone it was hardly better than predicting no change. Barriers for electrons failed the same check (1.6 eV off, no better than no change), and oxynitrides, the interface's own dipole and the other properties are unchecked.", "properties": {"barrier for holes": {"bar": "missed, with an error in a change of 0.63 eV, where 0.5 was allowed and predicting no change gives 1.03", "least_change_taken_as_resolved": "0.65 eV"}}, "failed": {"barrier for electrons": "an error in a change of 1.63 eV, against a bar of 0.50 and 1.60 for predicting no change"}}, "known_limit": "Against 12 measured cases on GaN and SiC, ten of this method's conduction edges were within about 0.8 eV, as often high as low. MgO's was about 3 eV too low, and that of an oxide of Al and Ti 1.5 eV too high. So a change in the barrier for electrons between insulators was no better than predicting none.", "caveats": ["By our own rule, a cell is partly crystallised if its cations' strongest Bragg peak is over half a perfect crystal's. Glassy ones have 0.15 to 0.4 of it, and some lie between.", "The hybrid's gaps of these glasses can miss those of real films by about 2 eV either way. Silica's is 9.9 eV against a measured 8.9 (Afanas'ev and Stesmans, 2000), and MgO's barriers on GaN are 2.3 eV for holes and 0.1 for electrons, against a measured 1.2 and 2.8 (Supardan and colleagues, 2019)."], "against_photoemission": "This very pair wasn't compared. In the check's Ga₂O₃ on GaN, the insulator's conduction edge over the channel's valence edge is 0.38 eV below one group's measured value, and the barrier for holes is within 0.1 eV of one group's measured value. Nitrogen moves the valence edge, and this design may miss by another amount.", "quench_ps": 13.8, "partly_crystallised": false, "strongest_bragg_peak_of_the_cations": 0.239, "barriers_ev": {"electrons": 1.966, "holes": -0.016}, "r2scan_gap_at_one_k_point_ev": 0.791, "largest_force_left_ev_angstrom": 0.064, "structure_from_learned_potential": {"lattice_angstrom": [[9.567, 5.524, 0.0], [-9.567, 5.524, 0.0], [0.0, 0.0, 47.95]], "sites_fractional": [["Ga", 0.0019, 0.5044, 0.5848], ["Ga", 0.1704, 0.8346, 0.5839], ["Ga", 0.0076, 0.0012, 0.587], ["Ga", 0.1734, 0.3382, 0.5838], ["Ga", 0.334, 0.6691, 0.5829], ["Ga", 0.3366, 0.1677, 0.5857], ["Ga", 0.5054, 0.5044, 0.5839], ["Ga", 0.6709, 0.837, 0.5857], ["Ga", 0.502, 0.0013, 0.5853], ["Ga", 0.6673, 0.3356, 0.5842], ["Ga", 0.8334, 0.667, 0.5854], ["Ga", 0.8355, 0.1675, 0.5806], ["N", 0.1681, 0.6678, 0.5699], ["N", 0.3361, 0.0029, 0.5714], ["N", 0.1707, 0.1679, 0.5725], ["N", 0.3381, 0.5039, 0.5711], ["N", 0.5031, 0.8362, 0.5722], ["N", 0.4991, 0.3345, 0.5714], ["N", 0.6698, 0.6704, 0.5711], ["N", 0.8424, 0.0047, 0.5717], ["N", 0.6706, 0.169, 0.5713], ["N", 0.8335, 0.501, 0.572], ["N", 0.0014, 0.8336, 0.5724], ["N", 0.0028, 0.336, 0.5724], ["Ga", 0.1669, 0.6671, 0.5302], ["Ga", 0.3336, 0.0005, 0.5309], ["Ga", 0.1671, 0.1659, 0.5313], ["Ga", 0.3345, 0.5008, 0.5305], ["Ga", 0.5008, 0.834, 0.5311], ["Ga", 0.4991, 0.3331, 0.5308], ["Ga", 0.6672, 0.6672, 0.5308], ["Ga", 0.8348, 0.9995, 0.5307], ["Ga", 0.6662, 0.1668, 0.5303], ["Ga", 0.8333, 0.5006, 0.5311], ["Ga", 1.0, 0.8333, 0.5313], ["Ga", 0.0011, 0.3347, 0.5306], ["N", 0.0, 0.5, 0.5176], ["N", 0.1667, 0.8333, 0.5176], ["N", 0.0, 0.0, 0.5176], ["N", 0.1667, 0.3333, 0.5176], ["N", 0.3333, 0.6667, 0.5176], ["N", 0.3333, 0.1667, 0.5176], ["N", 0.5, 0.5, 0.5176], ["N", 0.6667, 0.8333, 0.5176], ["N", 0.5, 0.0, 0.5176], ["N", 0.6667, 0.3333, 0.5176], ["N", 0.8333, 0.6667, 0.5176], ["N", 0.8333, 0.1667, 0.5176], ["Ga", 0.0, 0.5, 0.4768], ["Ga", 0.1667, 0.8333, 0.4768], ["Ga", 0.0, 0.0, 0.4768], ["Ga", 0.1667, 0.3333, 0.4768], ["Ga", 0.3333, 0.6667, 0.4768], ["Ga", 0.3333, 0.1667, 0.4768], ["Ga", 0.5, 0.5, 0.4768], ["Ga", 0.6667, 0.8333, 0.4768], ["Ga", 0.5, 0.0, 0.4768], ["Ga", 0.6667, 0.3333, 0.4768], ["Ga", 0.8333, 0.6667, 0.4768], ["Ga", 0.8333, 0.1667, 0.4768], ["N", 0.1667, 0.6667, 0.4635], ["N", 0.3333, 1.0, 0.4635], ["N", 0.1667, 0.1667, 0.4635], ["N", 0.3333, 0.5, 0.4635], ["N", 0.5, 0.8333, 0.4635], ["N", 0.5, 0.3333, 0.4635], ["N", 0.6667, 0.6667, 0.4635], ["N", 0.8333, 1.0, 0.4635], ["N", 0.6667, 0.1667, 0.4635], ["N", 0.8333, 0.5, 0.4635], ["N", 0.0, 0.8333, 0.4635], ["N", 1.0, 0.3333, 0.4635], ["Ga", 0.1667, 0.6667, 0.4226], ["Ga", 0.3333, 1.0, 0.4226], ["Ga", 0.1667, 0.1667, 0.4226], ["Ga", 0.3333, 0.5, 0.4226], ["Ga", 0.5, 0.8333, 0.4226], ["Ga", 0.5, 0.3333, 0.4226], ["Ga", 0.6667, 0.6667, 0.4226], ["Ga", 0.8333, 1.0, 0.4226], ["Ga", 0.6667, 0.1667, 0.4226], ["Ga", 0.8333, 0.5, 0.4226], ["Ga", 0.0, 0.8333, 0.4226], ["Ga", 1.0, 0.3333, 0.4226], ["N", 0.0, 0.5, 0.4093], ["N", 0.1667, 0.8333, 0.4093], ["N", 0.0, 0.0, 0.4093], ["N", 0.1667, 0.3333, 0.4093], ["N", 0.3333, 0.6667, 0.4093], ["N", 0.3333, 0.1667, 0.4093], ["N", 0.5, 0.5, 0.4093], ["N", 0.6667, 0.8333, 0.4093], ["N", 0.5, 0.0, 0.4093], ["N", 0.6667, 0.3333, 0.4093], ["N", 0.8333, 0.6667, 0.4093], ["N", 0.8333, 0.1667, 0.4093], ["Ga", 0.0, 0.5, 0.3685], ["Ga", 0.1667, 0.8333, 0.3685], ["Ga", 0.0, 0.0, 0.3685], ["Ga", 0.1667, 0.3333, 0.3685], ["Ga", 0.3333, 0.6667, 0.3685], ["Ga", 0.3333, 0.1667, 0.3685], ["Ga", 0.5, 0.5, 0.3685], ["Ga", 0.6667, 0.8333, 0.3685], ["Ga", 0.5, 0.0, 0.3685], ["Ga", 0.6667, 0.3333, 0.3685], ["Ga", 0.8333, 0.6667, 0.3685], ["Ga", 0.8333, 0.1667, 0.3685], ["N", 0.1667, 0.6667, 0.3551], ["N", 0.3333, 1.0, 0.3551], ["N", 0.1667, 0.1667, 0.3551], ["N", 0.3333, 0.5, 0.3551], ["N", 0.5, 0.8333, 0.3551], ["N", 0.5, 0.3333, 0.3551], ["N", 0.6667, 0.6667, 0.3551], ["N", 0.8333, 1.0, 0.3551], ["N", 0.6667, 0.1667, 0.3551], ["N", 0.8333, 0.5, 0.3551], ["N", 0.0, 0.8333, 0.3551], ["N", 1.0, 0.3333, 0.3551], ["H", 0.3333, 1.0, 0.3339], ["H", 0.1667, 0.1667, 0.3339], ["H", 0.3333, 0.5, 0.3339], ["H", 0.5, 0.8333, 0.3339], ["H", 0.6667, 0.6667, 0.3339], ["H", 0.6667, 0.1667, 0.3339], ["H", 0.8333, 0.5, 0.3339], ["H", 0.0, 0.8333, 0.3339], ["H", 1.0, 0.3333, 0.3339], ["Ga", 0.9994, 0.4997, 0.0076], ["Ga", 0.1662, 0.8366, 0.9992], ["Ga", 0.997, 0.0034, 0.9982], ["Ga", 0.1661, 0.3304, 0.9992], ["Ga", 0.3322, 0.669, 0.9993], ["Ga", 0.3363, 0.1609, 0.9981], ["Ga", 0.4933, 0.5003, 0.9994], ["Ga", 0.6562, 0.8263, 0.0016], ["Ga", 0.5008, 0.0011, 0.004], ["Ga", 0.6694, 0.3374, 0.0015], ["Ga", 0.8219, 0.667, 0.998], ["Ga", 0.8312, 0.1639, 0.0027], ["N", 0.1648, 0.6687, 0.0131], ["N", 0.3318, 0.9981, 0.0147], ["N", 0.1695, 0.166, 0.0121], ["N", 0.3266, 0.5003, 0.0129], ["N", 0.4927, 0.8304, 0.0154], ["N", 0.5002, 0.3341, 0.0124], ["N", 0.66, 0.6611, 0.0147], ["N", 0.8269, 0.9946, 0.0135], ["N", 0.6694, 0.1726, 0.0149], ["N", 0.8347, 0.5063, 0.0132], ["N", 0.994, 0.833, 0.0107], ["N", 0.0004, 0.3323, 0.0143], ["Ga", 0.1693, 0.6695, 0.0547], ["Ga", 0.3329, 0.0004, 0.0547], ["Ga", 0.1676, 0.1664, 0.0533], ["Ga", 0.3328, 0.5003, 0.0538], ["Ga", 0.4992, 0.8323, 0.0551], ["Ga", 0.4991, 0.3332, 0.0536], ["Ga", 0.6656, 0.6654, 0.0545], ["Ga", 0.8325, 0.9981, 0.0543], ["Ga", 0.6671, 0.1676, 0.0552], ["Ga", 0.8318, 0.5014, 0.0549], ["Ga", 0.9988, 0.8333, 0.0529], ["Ga", 0.0009, 0.332, 0.0554], ["N", 0.0, 0.5, 0.0675], ["N", 0.1667, 0.8333, 0.0675], ["N", 0.0, 0.0, 0.0675], ["N", 0.1667, 0.3333, 0.0675], ["N", 0.3333, 0.6667, 0.0675], ["N", 0.3333, 0.1667, 0.0675], ["N", 0.5, 0.5, 0.0675], ["N", 0.6667, 0.8333, 0.0675], ["N", 0.5, 0.0, 0.0675], ["N", 0.6667, 0.3333, 0.0675], ["N", 0.8333, 0.6667, 0.0675], ["N", 0.8333, 0.1667, 0.0675], ["Ga", 0.0, 0.5, 0.1083], ["Ga", 0.1667, 0.8333, 0.1083], ["Ga", 0.0, 0.0, 0.1083], ["Ga", 0.1667, 0.3333, 0.1083], ["Ga", 0.3333, 0.6667, 0.1083], ["Ga", 0.3333, 0.1667, 0.1083], ["Ga", 0.5, 0.5, 0.1083], ["Ga", 0.6667, 0.8333, 0.1083], ["Ga", 0.5, 0.0, 0.1083], ["Ga", 0.6667, 0.3333, 0.1083], ["Ga", 0.8333, 0.6667, 0.1083], ["Ga", 0.8333, 0.1667, 0.1083], ["N", 0.1667, 0.6667, 0.1217], ["N", 0.3333, 1.0, 0.1217], ["N", 0.1667, 0.1667, 0.1217], ["N", 0.3333, 0.5, 0.1217], ["N", 0.5, 0.8333, 0.1217], ["N", 0.5, 0.3333, 0.1217], ["N", 0.6667, 0.6667, 0.1217], ["N", 0.8333, 1.0, 0.1217], ["N", 0.6667, 0.1667, 0.1217], ["N", 0.8333, 0.5, 0.1217], ["N", 0.0, 0.8333, 0.1217], ["N", 1.0, 0.3333, 0.1217], ["Ga", 0.1667, 0.6667, 0.1625], ["Ga", 0.3333, 1.0, 0.1625], ["Ga", 0.1667, 0.1667, 0.1625], ["Ga", 0.3333, 0.5, 0.1625], ["Ga", 0.5, 0.8333, 0.1625], ["Ga", 0.5, 0.3333, 0.1625], ["Ga", 0.6667, 0.6667, 0.1625], ["Ga", 0.8333, 1.0, 0.1625], ["Ga", 0.6667, 0.1667, 0.1625], ["Ga", 0.8333, 0.5, 0.1625], ["Ga", 0.0, 0.8333, 0.1625], ["Ga", 1.0, 0.3333, 0.1625], ["N", 0.0, 0.5, 0.1758], ["N", 0.1667, 0.8333, 0.1758], ["N", 0.0, 0.0, 0.1758], ["N", 0.1667, 0.3333, 0.1758], ["N", 0.3333, 0.6667, 0.1758], ["N", 0.3333, 0.1667, 0.1758], ["N", 0.5, 0.5, 0.1758], ["N", 0.6667, 0.8333, 0.1758], ["N", 0.5, 0.0, 0.1758], ["N", 0.6667, 0.3333, 0.1758], ["N", 0.8333, 0.6667, 0.1758], ["N", 0.8333, 0.1667, 0.1758], ["Ga", 0.0, 0.5, 0.2167], ["Ga", 0.1667, 0.8333, 0.2167], ["Ga", 0.0, 0.0, 0.2167], ["Ga", 0.1667, 0.3333, 0.2167], ["Ga", 0.3333, 0.6667, 0.2167], ["Ga", 0.3333, 0.1667, 0.2167], ["Ga", 0.5, 0.5, 0.2167], ["Ga", 0.6667, 0.8333, 0.2167], ["Ga", 0.5, 0.0, 0.2167], ["Ga", 0.6667, 0.3333, 0.2167], ["Ga", 0.8333, 0.6667, 0.2167], ["Ga", 0.8333, 0.1667, 0.2167], ["N", 0.1667, 0.6667, 0.23], ["N", 0.3333, 1.0, 0.23], ["N", 0.1667, 0.1667, 0.23], ["N", 0.3333, 0.5, 0.23], ["N", 0.5, 0.8333, 0.23], ["N", 0.5, 0.3333, 0.23], ["N", 0.6667, 0.6667, 0.23], ["N", 0.8333, 1.0, 0.23], ["N", 0.6667, 0.1667, 0.23], ["N", 0.8333, 0.5, 0.23], ["N", 0.0, 0.8333, 0.23], ["N", 1.0, 0.3333, 0.23], ["H", 0.3333, 1.0, 0.2513], ["H", 0.1667, 0.1667, 0.2513], ["H", 0.3333, 0.5, 0.2513], ["H", 0.5, 0.8333, 0.2513], ["H", 0.6667, 0.6667, 0.2513], ["H", 0.6667, 0.1667, 0.2513], ["H", 0.8333, 0.5, 0.2513], ["H", 0.0, 0.8333, 0.2513], ["H", 1.0, 0.3333, 0.2513], ["O", 0.1102, 0.4027, 0.6889], ["O", 0.1729, 0.6752, 0.6661], ["O", 0.0217, 0.7969, 0.6993], ["O", 0.6293, 0.3215, 0.6215], ["O", 0.9981, 0.5982, 0.7891], ["N", 0.3275, 0.8437, 0.7769], ["Ga", 0.6484, 0.7189, 0.934], ["O", 0.0112, 0.8464, 0.8684], ["O", 0.5754, 0.2174, 0.867], ["O", 0.1279, 0.3257, 0.9596], ["O", 0.2232, 0.3174, 0.8069], ["Ga", 0.4521, 0.3104, 0.9446], ["O", 0.8147, 0.6747, 0.6239], ["O", 0.4131, 0.0587, 0.8084], ["O", 0.1481, 0.1762, 0.6694], ["O", 0.6118, 0.018, 0.7886], ["O", 0.4535, 0.306, 0.8286], ["O", 0.4225, 0.4389, 0.8722], ["O", 0.35, 0.9818, 0.8691], ["Ga", 0.6191, 0.5915, 0.7608], ["O", 0.8575, 0.8736, 0.7252], ["Ga", 0.0438, 0.1911, 0.6416], ["O", 0.2795, 0.5615, 0.7676], ["O", 0.1935, 0.3445, 0.6221], ["N", 0.3933, 0.5623, 0.6747], ["O", 0.2018, 0.0065, 0.9171], ["O", 0.6759, 0.1553, 0.9134], ["O", 0.2224, 0.1111, 0.8515], ["O", 0.1963, 0.4581, 0.9087], ["Si", 0.2908, 0.9806, 0.9407], ["Ga", 0.6584, 0.5725, 0.6466], ["O", 0.5705, 0.8667, 0.7431], ["Ga", 0.4586, 0.4763, 0.6988], ["O", 0.4047, 0.7075, 0.87], ["Ga", 0.9553, 0.7419, 0.7843], ["Ga", 0.2533, 0.5876, 0.6913], ["O", 0.7511, 0.5193, 0.8685], ["Ga", 0.761, 0.0431, 0.9002], ["O", 0.9969, 0.3704, 0.8034], ["O", 0.9887, 0.0473, 0.9617], ["Ga", 0.6834, 0.1718, 0.95], ["Ga", 0.2755, 0.3866, 0.7708], ["O", 0.3192, 0.6666, 0.9601], ["O", 0.7951, 0.3629, 0.6879], ["Ga", 0.1886, 0.9773, 0.8803], ["O", 0.4052, 0.4253, 0.9642], ["Ga", 0.4873, 0.843, 0.9449], ["N", 0.0209, 0.0063, 0.6279], ["Ga", 0.0428, 0.2606, 0.8233], ["O", 0.5641, 0.0056, 0.9683], ["Ga", 0.3554, 0.55, 0.8869], ["O", 0.9548, 0.0747, 0.8297], ["Ga", 0.1884, 0.8037, 0.6945], ["O", 0.7062, 0.3436, 0.9624], ["Si", 0.635, 0.3204, 0.6874], ["O", 0.9001, 0.2188, 0.6463], ["Ga", 0.1027, 0.5214, 0.7763], ["O", 0.59, 0.4041, 0.9196], ["O", 0.1949, 0.8563, 0.9621], ["O", 0.5799, 0.7487, 0.9679], ["O", 0.1514, 0.3368, 0.8571], ["O", 0.0686, 0.8569, 0.7527], ["Ga", 0.6122, 0.4147, 0.8095], ["O", 0.5477, 0.2679, 0.7164], ["Ga", 0.1247, 0.2404, 0.7062], ["O", 0.3517, 0.1503, 0.6265], ["Ga", 0.5068, 0.2751, 0.7535], ["Ga", 0.2977, 0.3103, 0.8427], ["O", 0.7221, 0.6826, 0.9021], ["O", 0.9327, 0.3897, 0.7545], ["O", 0.1876, 0.8189, 0.6218], ["Ga", 0.0223, 0.9564, 0.8306], ["Si", 0.9837, 0.1764, 0.9469], ["O", 0.6055, 0.4484, 0.6763], ["Ga", 0.4162, 0.1311, 0.8425], ["O", 0.7397, 0.7415, 0.6689], ["O", 0.4556, 0.8508, 0.827], ["O", 0.1094, 0.9074, 0.8033], ["O", 0.1292, 0.2883, 0.7462], ["Ga", 0.8395, 0.8535, 0.6383], ["O", 0.6517, 0.341, 0.7772], ["Ga", 0.7705, 0.507, 0.9378], ["Si", 0.5134, 0.1717, 0.6346], ["Ga", 0.5202, 0.0473, 0.8884], ["O", 0.853, 0.1881, 0.9637], ["O", 0.8601, 0.782, 0.8172], ["O", 0.5158, 0.0386, 0.6223], ["Si", 0.5355, 0.8299, 0.8533], ["O", 0.9216, 0.1777, 0.7081], ["Si", 0.0107, 0.8924, 0.7238], ["Ga", 0.9161, 0.299, 0.6811], ["O", 0.3465, 0.1037, 0.7498], ["Ga", 0.8865, 0.6848, 0.8875], ["O", 0.0219, 0.5372, 0.622], ["O", 0.7519, 0.63, 0.9613], ["Ga", 0.0381, 0.3182, 0.8882], ["N", 0.2679, 0.7227, 0.7162], ["O", 0.4517, 0.4032, 0.7653], ["O", 0.9208, 0.5952, 0.916], ["Ga", 0.936, 0.2284, 0.7456], ["O", 0.1164, 0.0587, 0.7186], ["N", 0.9494, 0.1619, 0.9124], ["Ga", 0.1909, 0.0502, 0.6514], ["O", 0.6561, 0.8905, 0.9252], ["O", 0.6997, 0.8671, 0.6222], ["O", 0.5403, 0.186, 0.6675], ["Ga", 0.5964, 0.5014, 0.8867], ["Ga", 0.3395, 0.5056, 0.6392], ["O", 0.7962, 0.6346, 0.7647], ["O", 0.2976, 0.6437, 0.6218], ["Ga", 0.8453, 0.4023, 0.7884], ["Ga", 0.2962, 0.4997, 0.9433], ["O", 0.8345, 0.066, 0.7634], ["Si", 0.6778, 0.946, 0.7686], ["O", 0.9061, 0.3346, 0.869], ["N", 0.6276, 0.9769, 0.872], ["O", 0.4606, 0.5936, 0.9209], ["Ga", 0.7105, 0.7499, 0.7063], ["O", 0.6042, 0.5776, 0.8049], ["O", 0.6763, 0.8139, 0.7858], ["O", 0.4001, 0.9366, 0.9249], ["O", 0.3253, 0.3008, 0.7092], ["O", 0.5032, 0.519, 0.6229], ["Ga", 0.2408, 0.9517, 0.7746], ["Ga", 0.3765, 0.7687, 0.7475], ["Si", 0.699, 0.7437, 0.8137], ["Si", 0.1651, 0.6696, 0.6327], ["N", 0.5682, 0.6089, 0.7249], ["O", 0.6398, 0.7735, 0.8418], ["O", 0.7618, 0.3998, 0.8227], ["Ga", 0.3078, 0.1252, 0.7118], ["Ga", 0.7611, 0.3541, 0.86], ["O", 0.2728, 0.0005, 0.6811], ["Si", 0.4527, 0.9385, 0.8006], ["N", 0.375, 0.1381, 0.9599]]}, "structure_after_r2scan": {"lattice_angstrom": [[9.567, 5.524, 0.0], [-9.567, 5.524, 0.0], [0.0, 0.0, 47.95]], "sites_fractional": [["Ga", 0.0003, 0.5016, 0.5849], ["Ga", 0.169, 0.8314, 0.5844], ["Ga", 0.0049, 0.997, 0.5873], ["Ga", 0.1719, 0.3352, 0.5839], ["Ga", 0.3325, 0.6658, 0.5834], ["Ga", 0.3347, 0.1648, 0.5861], ["Ga", 0.5042, 0.5021, 0.5845], ["Ga", 0.6693, 0.8348, 0.5859], ["Ga", 0.5005, 0.9988, 0.5855], ["Ga", 0.6652, 0.3322, 0.5847], ["Ga", 0.831, 0.6643, 0.5864], ["Ga", 0.8347, 0.1655, 0.5824], ["N", 0.1673, 0.6654, 0.57], ["N", 0.3342, 0.0002, 0.5715], ["N", 0.1687, 0.1646, 0.5725], ["N", 0.3368, 0.5013, 0.5711], ["N", 0.5012, 0.8335, 0.5723], ["N", 0.4973, 0.332, 0.5715], ["N", 0.6685, 0.6681, 0.5712], ["N", 0.841, 0.003, 0.572], ["N", 0.6699, 0.1667, 0.5715], ["N", 0.8316, 0.4988, 0.5723], ["N", 0.9997, 0.8299, 0.5725], ["N", 0.0016, 0.3336, 0.5724], ["Ga", 0.1669, 0.667, 0.5303], ["Ga", 0.3333, 0.0002, 0.5312], ["Ga", 0.167, 0.1654, 0.5315], ["Ga", 0.3344, 0.5005, 0.5307], ["Ga", 0.5005, 0.8337, 0.5314], ["Ga", 0.4988, 0.3329, 0.5311], ["Ga", 0.6671, 0.6669, 0.5311], ["Ga", 0.8348, 0.9999, 0.5311], ["Ga", 0.6667, 0.1667, 0.5307], ["Ga", 0.833, 0.5005, 0.5314], ["Ga", 0.9996, 0.8326, 0.5317], ["Ga", 0.0004, 0.3339, 0.5309], ["N", 0.0, 0.5, 0.5176], ["N", 0.1667, 0.8333, 0.5176], ["N", 0.0, 0.0, 0.5176], ["N", 0.1667, 0.3333, 0.5176], ["N", 0.3333, 0.6667, 0.5176], ["N", 0.3333, 0.1667, 0.5176], ["N", 0.5, 0.5, 0.5176], ["N", 0.6667, 0.8333, 0.5176], ["N", 0.5, 0.0, 0.5176], ["N", 0.6667, 0.3333, 0.5176], ["N", 0.8333, 0.6667, 0.5176], ["N", 0.8333, 0.1667, 0.5176], ["Ga", 0.0, 0.5, 0.4768], ["Ga", 0.1667, 0.8333, 0.4768], ["Ga", 0.0, 0.0, 0.4768], ["Ga", 0.1667, 0.3333, 0.4768], ["Ga", 0.3333, 0.6667, 0.4768], ["Ga", 0.3333, 0.1667, 0.4768], ["Ga", 0.5, 0.5, 0.4768], ["Ga", 0.6667, 0.8333, 0.4768], ["Ga", 0.5, 0.0, 0.4768], ["Ga", 0.6667, 0.3333, 0.4768], ["Ga", 0.8333, 0.6667, 0.4768], ["Ga", 0.8333, 0.1667, 0.4768], ["N", 0.1667, 0.6667, 0.4635], ["N", 0.3333, 1.0, 0.4635], ["N", 0.1667, 0.1667, 0.4635], ["N", 0.3333, 0.5, 0.4635], ["N", 0.5, 0.8333, 0.4635], ["N", 0.5, 0.3333, 0.4635], ["N", 0.6667, 0.6667, 0.4635], ["N", 0.8333, 1.0, 0.4635], ["N", 0.6667, 0.1667, 0.4635], ["N", 0.8333, 0.5, 0.4635], ["N", 0.0, 0.8333, 0.4635], ["N", 1.0, 0.3333, 0.4635], ["Ga", 0.1667, 0.6667, 0.4226], ["Ga", 0.3333, 1.0, 0.4226], ["Ga", 0.1667, 0.1667, 0.4226], ["Ga", 0.3333, 0.5, 0.4226], ["Ga", 0.5, 0.8333, 0.4226], ["Ga", 0.5, 0.3333, 0.4226], ["Ga", 0.6667, 0.6667, 0.4226], ["Ga", 0.8333, 1.0, 0.4226], ["Ga", 0.6667, 0.1667, 0.4226], ["Ga", 0.8333, 0.5, 0.4226], ["Ga", 0.0, 0.8333, 0.4226], ["Ga", 1.0, 0.3333, 0.4226], ["N", 0.0, 0.5, 0.4093], ["N", 0.1667, 0.8333, 0.4093], ["N", 0.0, 0.0, 0.4093], ["N", 0.1667, 0.3333, 0.4093], ["N", 0.3333, 0.6667, 0.4093], ["N", 0.3333, 0.1667, 0.4093], ["N", 0.5, 0.5, 0.4093], ["N", 0.6667, 0.8333, 0.4093], ["N", 0.5, 0.0, 0.4093], ["N", 0.6667, 0.3333, 0.4093], ["N", 0.8333, 0.6667, 0.4093], ["N", 0.8333, 0.1667, 0.4093], ["Ga", 0.0, 0.5, 0.3685], ["Ga", 0.1667, 0.8333, 0.3685], ["Ga", 0.0, 0.0, 0.3685], ["Ga", 0.1667, 0.3333, 0.3685], ["Ga", 0.3333, 0.6667, 0.3685], ["Ga", 0.3333, 0.1667, 0.3685], ["Ga", 0.5, 0.5, 0.3685], ["Ga", 0.6667, 0.8333, 0.3685], ["Ga", 0.5, 0.0, 0.3685], ["Ga", 0.6667, 0.3333, 0.3685], ["Ga", 0.8333, 0.6667, 0.3685], ["Ga", 0.8333, 0.1667, 0.3685], ["N", 0.1667, 0.6667, 0.3551], ["N", 0.3333, 1.0, 0.3551], ["N", 0.1667, 0.1667, 0.3551], ["N", 0.3333, 0.5, 0.3551], ["N", 0.5, 0.8333, 0.3551], ["N", 0.5, 0.3333, 0.3551], ["N", 0.6667, 0.6667, 0.3551], ["N", 0.8333, 1.0, 0.3551], ["N", 0.6667, 0.1667, 0.3551], ["N", 0.8333, 0.5, 0.3551], ["N", 0.0, 0.8333, 0.3551], ["N", 1.0, 0.3333, 0.3551], ["H", 0.3333, 1.0, 0.3339], ["H", 0.1667, 0.1667, 0.3339], ["H", 0.3333, 0.5, 0.3339], ["H", 0.5, 0.8333, 0.3339], ["H", 0.6667, 0.6667, 0.3339], ["H", 0.6667, 0.1667, 0.3339], ["H", 0.8333, 0.5, 0.3339], ["H", 0.0, 0.8333, 0.3339], ["H", 1.0, 0.3333, 0.3339], ["Ga", 0.0007, 0.5, 0.0067], ["Ga", 0.1666, 0.8377, 0.9991], ["Ga", 0.9983, 0.0048, 0.9979], ["Ga", 0.1678, 0.3313, 0.9987], ["Ga", 0.3336, 0.6688, 0.9989], ["Ga", 0.3377, 0.1615, 0.9974], ["Ga", 0.4949, 0.5003, 0.9988], ["Ga", 0.6577, 0.8272, 0.001], ["Ga", 0.5028, 0.0023, 0.0033], ["Ga", 0.6702, 0.3378, 0.0007], ["Ga", 0.8231, 0.6672, 0.9978], ["Ga", 0.8318, 0.1645, 0.0019], ["N", 0.1661, 0.6695, 0.0129], ["N", 0.3337, 0.9987, 0.0145], ["N", 0.1709, 0.1669, 0.012], ["N", 0.3283, 0.5002, 0.0129], ["N", 0.494, 0.831, 0.0151], ["N", 0.5015, 0.3344, 0.0124], ["N", 0.6609, 0.6617, 0.0145], ["N", 0.8281, 0.9961, 0.0134], ["N", 0.671, 0.1738, 0.0147], ["N", 0.8358, 0.5062, 0.0131], ["N", 0.9946, 0.8342, 0.011], ["N", 0.0017, 0.3326, 0.014], ["Ga", 0.1692, 0.6695, 0.0543], ["Ga", 0.3333, 0.0006, 0.0544], ["Ga", 0.1679, 0.1666, 0.0531], ["Ga", 0.333, 0.5002, 0.0535], ["Ga", 0.4992, 0.8325, 0.0547], ["Ga", 0.4993, 0.3333, 0.0533], ["Ga", 0.6655, 0.6654, 0.0542], ["Ga", 0.8326, 0.9984, 0.054], ["Ga", 0.6672, 0.1678, 0.0549], ["Ga", 0.8319, 0.5013, 0.0545], ["Ga", 0.9986, 0.8335, 0.0527], ["Ga", 0.001, 0.332, 0.055], ["N", 0.0, 0.5, 0.0675], ["N", 0.1667, 0.8333, 0.0675], ["N", 0.0, 0.0, 0.0675], ["N", 0.1667, 0.3333, 0.0675], ["N", 0.3333, 0.6667, 0.0675], ["N", 0.3333, 0.1667, 0.0675], ["N", 0.5, 0.5, 0.0675], ["N", 0.6667, 0.8333, 0.0675], ["N", 0.5, 0.0, 0.0675], ["N", 0.6667, 0.3333, 0.0675], ["N", 0.8333, 0.6667, 0.0675], ["N", 0.8333, 0.1667, 0.0675], ["Ga", 0.0, 0.5, 0.1083], ["Ga", 0.1667, 0.8333, 0.1083], ["Ga", 0.0, 0.0, 0.1083], ["Ga", 0.1667, 0.3333, 0.1083], ["Ga", 0.3333, 0.6667, 0.1083], ["Ga", 0.3333, 0.1667, 0.1083], ["Ga", 0.5, 0.5, 0.1083], ["Ga", 0.6667, 0.8333, 0.1083], ["Ga", 0.5, 0.0, 0.1083], ["Ga", 0.6667, 0.3333, 0.1083], ["Ga", 0.8333, 0.6667, 0.1083], ["Ga", 0.8333, 0.1667, 0.1083], ["N", 0.1667, 0.6667, 0.1217], ["N", 0.3333, 1.0, 0.1217], ["N", 0.1667, 0.1667, 0.1217], ["N", 0.3333, 0.5, 0.1217], ["N", 0.5, 0.8333, 0.1217], ["N", 0.5, 0.3333, 0.1217], ["N", 0.6667, 0.6667, 0.1217], ["N", 0.8333, 1.0, 0.1217], ["N", 0.6667, 0.1667, 0.1217], ["N", 0.8333, 0.5, 0.1217], ["N", 0.0, 0.8333, 0.1217], ["N", 1.0, 0.3333, 0.1217], ["Ga", 0.1667, 0.6667, 0.1625], ["Ga", 0.3333, 1.0, 0.1625], ["Ga", 0.1667, 0.1667, 0.1625], ["Ga", 0.3333, 0.5, 0.1625], ["Ga", 0.5, 0.8333, 0.1625], ["Ga", 0.5, 0.3333, 0.1625], ["Ga", 0.6667, 0.6667, 0.1625], ["Ga", 0.8333, 1.0, 0.1625], ["Ga", 0.6667, 0.1667, 0.1625], ["Ga", 0.8333, 0.5, 0.1625], ["Ga", 0.0, 0.8333, 0.1625], ["Ga", 1.0, 0.3333, 0.1625], ["N", 0.0, 0.5, 0.1758], ["N", 0.1667, 0.8333, 0.1758], ["N", 0.0, 0.0, 0.1758], ["N", 0.1667, 0.3333, 0.1758], ["N", 0.3333, 0.6667, 0.1758], ["N", 0.3333, 0.1667, 0.1758], ["N", 0.5, 0.5, 0.1758], ["N", 0.6667, 0.8333, 0.1758], ["N", 0.5, 0.0, 0.1758], ["N", 0.6667, 0.3333, 0.1758], ["N", 0.8333, 0.6667, 0.1758], ["N", 0.8333, 0.1667, 0.1758], ["Ga", 0.0, 0.5, 0.2167], ["Ga", 0.1667, 0.8333, 0.2167], ["Ga", 0.0, 0.0, 0.2167], ["Ga", 0.1667, 0.3333, 0.2167], ["Ga", 0.3333, 0.6667, 0.2167], ["Ga", 0.3333, 0.1667, 0.2167], ["Ga", 0.5, 0.5, 0.2167], ["Ga", 0.6667, 0.8333, 0.2167], ["Ga", 0.5, 0.0, 0.2167], ["Ga", 0.6667, 0.3333, 0.2167], ["Ga", 0.8333, 0.6667, 0.2167], ["Ga", 0.8333, 0.1667, 0.2167], ["N", 0.1667, 0.6667, 0.23], ["N", 0.3333, 1.0, 0.23], ["N", 0.1667, 0.1667, 0.23], ["N", 0.3333, 0.5, 0.23], ["N", 0.5, 0.8333, 0.23], ["N", 0.5, 0.3333, 0.23], ["N", 0.6667, 0.6667, 0.23], ["N", 0.8333, 1.0, 0.23], ["N", 0.6667, 0.1667, 0.23], ["N", 0.8333, 0.5, 0.23], ["N", 0.0, 0.8333, 0.23], ["N", 1.0, 0.3333, 0.23], ["H", 0.3333, 1.0, 0.2513], ["H", 0.1667, 0.1667, 0.2513], ["H", 0.3333, 0.5, 0.2513], ["H", 0.5, 0.8333, 0.2513], ["H", 0.6667, 0.6667, 0.2513], ["H", 0.6667, 0.1667, 0.2513], ["H", 0.8333, 0.5, 0.2513], ["H", 0.0, 0.8333, 0.2513], ["H", 1.0, 0.3333, 0.2513], ["O", 0.1086, 0.3914, 0.6872], ["O", 0.1716, 0.6664, 0.6665], ["O", 0.0154, 0.7821, 0.6995], ["O", 0.6246, 0.3144, 0.6216], ["O", 0.0052, 0.5864, 0.7878], ["N", 0.3275, 0.8294, 0.7772], ["Ga", 0.6527, 0.7238, 0.9329], ["O", 0.0219, 0.8464, 0.8677], ["O", 0.5894, 0.2246, 0.8635], ["O", 0.1314, 0.3293, 0.9595], ["O", 0.2245, 0.3048, 0.8058], ["Ga", 0.4579, 0.31, 0.9439], ["O", 0.8076, 0.6708, 0.6247], ["O", 0.4091, 0.0491, 0.8075], ["O", 0.1475, 0.1672, 0.6692], ["O", 0.6092, 0.0137, 0.786], ["O", 0.4615, 0.3095, 0.8275], ["O", 0.4301, 0.4478, 0.8706], ["O", 0.3643, 0.9854, 0.8686], ["Ga", 0.6148, 0.5689, 0.7601], ["O", 0.8488, 0.8532, 0.727], ["Ga", 0.044, 0.1828, 0.6415], ["O", 0.2817, 0.547, 0.7668], ["O", 0.1922, 0.3378, 0.622], ["N", 0.3939, 0.5532, 0.6752], ["O", 0.2112, 0.0115, 0.9162], ["O", 0.6767, 0.1538, 0.9124], ["O", 0.2399, 0.1181, 0.8521], ["O", 0.205, 0.46, 0.9077], ["Si", 0.292, 0.9792, 0.9406], ["Ga", 0.6518, 0.5718, 0.6483], ["O", 0.5723, 0.8522, 0.7423], ["Ga", 0.4559, 0.4618, 0.6993], ["O", 0.4191, 0.7232, 0.8723], ["Ga", 0.9517, 0.7215, 0.7844], ["Ga", 0.2515, 0.5764, 0.6917], ["O", 0.7596, 0.5262, 0.8681], ["Ga", 0.7693, 0.0463, 0.8998], ["O", 0.9929, 0.3508, 0.8018], ["O", 0.9899, 0.0515, 0.9617], ["Ga", 0.6845, 0.1725, 0.9489], ["Ga", 0.2776, 0.3717, 0.7698], ["O", 0.3226, 0.6639, 0.9601], ["O", 0.7931, 0.3525, 0.6854], ["Ga", 0.2021, 0.9813, 0.8794], ["O", 0.4098, 0.4247, 0.9637], ["Ga", 0.491, 0.846, 0.9442], ["N", 0.0174, 0.9977, 0.6279], ["Ga", 0.0445, 0.2444, 0.8218], ["O", 0.5722, 0.0082, 0.9682], ["Ga", 0.3654, 0.5583, 0.8864], ["O", 0.958, 0.0592, 0.8293], ["Ga", 0.1827, 0.7892, 0.6957], ["O", 0.7048, 0.3432, 0.9618], ["Si", 0.6338, 0.3129, 0.6875], ["O", 0.8986, 0.21, 0.6443], ["Ga", 0.1032, 0.5041, 0.7751], ["O", 0.5928, 0.406, 0.9185], ["O", 0.1861, 0.86, 0.9621], ["O", 0.5871, 0.7537, 0.9671], ["O", 0.1507, 0.3287, 0.8557], ["O", 0.0612, 0.8401, 0.753], ["Ga", 0.6184, 0.4132, 0.8076], ["O", 0.5561, 0.2635, 0.7172], ["Ga", 0.1224, 0.2279, 0.7059], ["O", 0.3469, 0.1431, 0.6263], ["Ga", 0.506, 0.2498, 0.754], ["Ga", 0.3042, 0.3109, 0.842], ["O", 0.7303, 0.6856, 0.9023], ["O", 0.9335, 0.3804, 0.7528], ["O", 0.1844, 0.8123, 0.6221], ["Ga", 0.0121, 0.9314, 0.8304], ["Si", 0.9873, 0.1812, 0.9466], ["O", 0.6038, 0.4416, 0.6767], ["Ga", 0.4209, 0.1337, 0.8409], ["O", 0.7311, 0.7408, 0.6701], ["O", 0.4678, 0.8516, 0.8266], ["O", 0.1053, 0.8873, 0.8038], ["O", 0.1282, 0.2766, 0.7452], ["Ga", 0.8341, 0.85, 0.6394], ["O", 0.6477, 0.3127, 0.7784], ["Ga", 0.7719, 0.5088, 0.9371], ["Si", 0.5083, 0.1655, 0.6349], ["Ga", 0.5419, 0.0599, 0.8837], ["O", 0.8562, 0.1934, 0.9631], ["O", 0.8523, 0.7613, 0.817], ["O", 0.5123, 0.0333, 0.6224], ["Si", 0.5481, 0.8335, 0.8531], ["O", 0.9194, 0.1662, 0.7068], ["Si", 0.0029, 0.8761, 0.7243], ["Ga", 0.9141, 0.2884, 0.68], ["O", 0.3423, 0.0822, 0.7488], ["Ga", 0.895, 0.6875, 0.8875], ["O", 0.0202, 0.5321, 0.622], ["O", 0.7548, 0.6289, 0.9615], ["Ga", 0.0458, 0.3219, 0.8871], ["N", 0.2642, 0.7085, 0.717], ["O", 0.4508, 0.3805, 0.7645], ["O", 0.9267, 0.5984, 0.9166], ["Ga", 0.9349, 0.2186, 0.7445], ["O", 0.1073, 0.0425, 0.7184], ["N", 0.956, 0.1677, 0.9122], ["Ga", 0.1867, 0.038, 0.6519], ["O", 0.6585, 0.8929, 0.9241], ["O", 0.6969, 0.8648, 0.6223], ["O", 0.5317, 0.1794, 0.6678], ["Ga", 0.6029, 0.5066, 0.8855], ["Ga", 0.3356, 0.4973, 0.6399], ["O", 0.7871, 0.5978, 0.7671], ["O", 0.2947, 0.637, 0.622], ["Ga", 0.8466, 0.3936, 0.787], ["Ga", 0.3014, 0.4999, 0.9424], ["O", 0.8345, 0.0572, 0.7621], ["Si", 0.678, 0.9387, 0.7679], ["O", 0.9135, 0.3462, 0.8705], ["N", 0.6502, 0.9869, 0.8693], ["O", 0.4671, 0.5947, 0.9206], ["Ga", 0.6952, 0.7464, 0.708], ["O", 0.5946, 0.5698, 0.8028], ["O", 0.6811, 0.8157, 0.7868], ["O", 0.3959, 0.9278, 0.9266], ["O", 0.3227, 0.2852, 0.7088], ["O", 0.5005, 0.516, 0.6232], ["Ga", 0.2353, 0.9318, 0.7748], ["Ga", 0.3762, 0.7524, 0.748], ["Si", 0.694, 0.7329, 0.8131], ["Si", 0.163, 0.6634, 0.6332], ["N", 0.5597, 0.5954, 0.7257], ["O", 0.6379, 0.7592, 0.8422], ["O", 0.7771, 0.417, 0.8213], ["Ga", 0.2986, 0.108, 0.7121], ["Ga", 0.7743, 0.3659, 0.858], ["O", 0.2662, 0.9857, 0.6811], ["Si", 0.4539, 0.9322, 0.8], ["N", 0.3791, 0.1383, 0.9597]]}, "definitions": "The barrier for holes is the channel's valence edge less the insulator's, and that for electrons is the insulator's conduction edge less the channel's. By our own rule, the glass's valence edge passes over one filled level for every 20 anions, which in oxides usually puts it 0.2 to 0.7 eV under the highest, and with nitrogen can put it further. Its conduction edge passes over up to as many empty levels that are spread over fewer than ten atoms.", "run_times": ["r²SCAN and HSE06 on the channel's crystal (4 atoms): 11 s on 16 vCPUs (Intel Xeon).", "melt, quench and vibrations of the glass with PET-MAD, 6 runs (126 atoms): 2,310 to 6,948 s each on 4 vCPUs (AMD EPYC).", "r²SCAN relaxation of the glass in the DFT code, 6 runs (126 atoms): 260 to 411 s each on 16 vCPUs (Intel Xeon).", "levels of the glass in the DFT code, once with HSE06 and twice with dielectric-dependent PBE0, 6 runs (126 atoms): 639 to 1,216 s each on 16 vCPUs (Intel Xeon).", "melt and quench of the insulator on the channel with PET-MAD, 10 runs (303 atoms): 795 to 1,922 s each on 16 vCPUs (AMD EPYC, Intel Xeon).", "r²SCAN relaxation of the stack in the DFT code, 10 runs (393 atoms): 368 to 1,239 s each on 16 vCPUs (Intel Xeon)."]}